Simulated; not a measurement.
{"formula": "CuZn", "space_group": "Pm-3m", "property": "the elastic constants, and the bulk, shear and Young's moduli", "method": {"name": "small strains, starting from the crystal as relaxed in PBEsol", "program": "our DFT code", "run_in": "PBEsol", "as_run": ["Our DFT code strained the relaxed crystal, in PBEsol."], "in_general": "The cell is strained slightly along each independent direction, its atoms are relaxed, and the elastic constants are read from the stresses, in the ground state's own method and magnetic order. The moduli are Hill's means for a dense polycrystal at 0 K. They say how a perfect crystal gives at first, and nothing of when it yields or breaks. Our DFT code, VASP or ABINIT gives the forces and stresses, and our own scripts fit the constants to them. Outside our DFT code they also relax the atoms, and they correct VASP's stress for its cutoff."}, "notes": ["Our DFT code strained the relaxed crystal, in PBEsol."], "caution": "Some of these results are doubtful; see the notes after them.", "structure": {"cell": {"a": 2.908}, "sites": [["Cu", "1a", 0, 0, 0], ["Zn", "1b", 0.5, 0.5, 0.5]], "relaxed_in": "PBEsol", "starting_structure": "a measured one from the Crystallography Open Database"}, "values": {"bulk_modulus_in_GPa": 138, "shear_modulus_in_GPa": 37, "Young's_modulus_in_GPa": 103}, "notes_on_the_results": {"notes": ["Elastic constants in GPa (atoms relaxed under strains of about 2%): C₁₁ = 146, C₁₂ = 134, C₄₄ = 98.0.", "A polycrystal, by Hill's mean: bulk modulus 138 GPa, shear modulus 37.3 GPa, Young's modulus 103 GPa, Poisson's ratio 0.38. The crystal is so anisotropic that the mean is only a rough guide, since Reuss's and Voigt's bounds put the shear modulus between 13.5 and 61.1 GPa."]}, "run_times": {"this_calculation": ["Our DFT code, PBEsol relaxation in a fixed cell for the elastic constants, 2 runs (2 atoms, 28×28×28 k-mesh, 1 step): 6 to 10 s each on 16 vCPUs."]}}